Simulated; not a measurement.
{"formula": "PdF4", "space_group": "Fdd2", "property": "relaxed structure and formation energy", "method": {"name": "r²SCAN", "program": "dft", "known_error": "On oxides and halides in our tests, it missed measured formation enthalpies by 0.07 eV per atom and volumes by 1% on average. Its competing phases and elements may have used any of our builds. Put on one zero, their energies agreed within 0.13 meV per atom in nine of ten, but about one magnetic run in fifty ended in another state."}, "notes": ["A learned potential took the relaxation's first steps, and DFT finished it. No distortion of lower symmetry was looked for, except any that an order of spins or orbitals brings, so the crystal may be unstable against one.", "The hull is built from a list of measured and predicted phases of these elements, in the same method. Most of those were relaxed by a learned potential and then loosely by DFT, which in a few left the potential's cell as it was.", "In our tests the cohesive energies of 22 transition metals missed by 0.4 eV per atom on average, and a compound carries its elements' errors in proportion.", "A label such as F1 counts that element's sites, in the structure's order.", "The formation energy is relative to fcc Pd (ferromagnetic in r²SCAN, unlike the real metal; the moments lower that metal by about 10 meV per Pd atom) and F₂ molecules.", "In our tests on compounds of Rh, Ir, Pd, Pt or Au with oxygen or a halogen, the gap in r²SCAN was typically 30 to 50% narrower than HSE06's, which may itself be too wide."], "structure": {"cell": {"a": 9.16, "b": 9.426, "c": 5.794}, "sites": [["Pd", "8a", 0, 0, 0], ["F", "16b", 0.1132, 0.0895, 0.7807], ["F", "16b", 0.1144, 0.0915, 0.2589]], "relaxed_in": "r²SCAN", "before_relaxation": {"source": "a measured one from the Crystallography Open Database", "space_group": "Fdd2", "cell": {"a": 9.24, "b": 9.339, "c": 5.828}, "sites": [["Pd", "8a", 0, 0, 0], ["F", "16b", 0.109, 0.092, 0.756], ["F", "16b", 0.118, 0.093, 0.245]]}}, "values": {"formation_energy_eV_per_atom": -1.363, "energy_above_hull_meV_per_atom": 0, "cohesive_energy_eV_per_atom": 2.89, "band_gap_eV": 1.29, "gap_is_direct": false, "least_direct_gap_eV": 1.32, "density_g_per_cm3": 4.84, "volume_Å3_per_atom": 12.51, "magnetic_order": "none", "dimensions_of_bonding": 3, "is_polar": true, "nearest_neighbours_Å": {"Pd–F": 1.84}, "neighbours": {"Pd": "6 F (2 at 1.84, 2 at 1.94 and 2 at 2.02 Å) [PdF₆ octahedron, angles 84 to 93°]", "F1": "1 Pd at 1.84 Å", "F2": "2 Pd at 1.94 and 2.02 Å (130° apart)"}, "shortest_distances_of_other_pairs_Å": {"Pd–Pd": 3.59}, "lowest_mixture_of_other_formulas": [{"formula": "PdF5", "space_group": "C2/c", "share_of_atoms": 0.6, "formation_energy_eV_per_atom": -1.109, "structure_is_from": "Alexandria"}, {"formula": "PdF3", "space_group": "R-3", "share_of_atoms": 0.4, "formation_energy_eV_per_atom": -1.483, "structure_is_from": "our own calculations"}], "energy_above_that_mixture_meV_per_atom": -104}, "measured": ["Measured at an unlisted temperature: a = 9.240 Å, b = 9.339 Å and c = 5.828 Å (Wright et al., Inorganic Chemistry 17, 748, 1978; COD 4343804). The relaxed volume is 0.5% smaller. In the measured cell, the relaxed fractional coordinates put every atom within 0.09 Å of its measured place.", "Measured: volume 12.57 Å³/atom (diffraction)."], "notes_on_the_results": {"notes": ["Through its 6 F, Pd shares corners with 4 Pd (Pd–F–Pd 130°).", "Another structure of this formula, one from the Materials Project in space group I4_1md, is level with the crystal, and has nearly the same volume.", "No moments survive from a start with parallel spins.", "The band gap is indirect, from Γ to a point near k = (0.25, 0.42, 0). The least direct gap lies at Γ. Here k is in the reciprocal axes of the conventional cell."]}, "run_times": {"relaxation_and_ground_state": ["r²SCAN single point, 2 runs (10 atoms): 8 s (7×7×7 k-mesh) and 19 s (72 k-points, spin-polarised) on 4 vCPUs (AMD EPYC).", "r²SCAN relaxation (10 atoms, 72 k-points, 9 steps): 23 s on 4 vCPUs (AMD EPYC).", "r²SCAN single point with band energies, 2 runs (10 atoms, 72 k-points): 5 s (bands at 23 k-points) and 9 s (bands at 96 k-points) on 4 vCPUs (AMD EPYC).", "Together these used 4.3 vCPU-minutes."]}}